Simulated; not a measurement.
{"formula": "Mg1.857Mn0.143Si", "space_group": "Fm-3m", "property": "random alloy", "of": {"alloy": "(Mg1-xMnx)2Si", "x": 0.071}, "method": {"name": "r²SCAN on a special quasirandom cell of 63 atoms, at 0 K and without the entropy of mixing; the gap is HSE06's without spin–orbit coupling, from that cell's highest filled level to its lowest empty one", "program": "The DFT code, and icet 4.0 for the arrangement", "known_error": "We have no test on such magnets, and in our tests on 44 magnetic insulators of 3d metals HSE06 missed the measured gap by 0.7 eV on average."}, "notes": ["The gap is that of one small arrangement, whose outermost levels may lie on a few atoms, so it can differ in a larger cell.", "HSE06 can hold up the moments of an open d shell, and open a false gap in a compound that is really a metal, or make a real gap far too wide.", "r²SCAN can choose the wrong magnetic order for an end member, or give one to a crystal that really has none.", "The cell holds only 3 Mn atoms, so it is a rough stand-in for a random alloy.", "The distances are means over each shared site's 4 nearest atoms.", "The formation energy is relative to hcp Mg, antiferromagnetic δ-Mn (lower in r²SCAN than its usual form) and diamond Si."], "structure": {"cell": {"a": 6.309}, "sites": [[{"Mg": 0.929, "Mn": 0.071}, "8c", 0.25, 0.25, 0.25], ["Si", "4a", 0, 0, 0]], "relaxed_in": "r²SCAN", "starting_structure": "one between the relaxed Mg2Si and Mn2Si, both begun in the structure of Mg2Si, which is a measured one from the Crystallography Open Database"}, "values": {"band_gap_eV": 0.44, "mixing_energy_meV_per_atom": 13.1, "interaction_parameter_eV_per_shared_site": 0.295, "formation_energy_eV_per_atom": -0.185, "net_spin_moment_μB_per_atom": null, "mean_sizes_of_spin_moments_in_atomic_spheres_μB": {"Mn": 4.12}, "density_g_per_cm3": 2.14, "volume_Å3_per_atom": 20.93, "volume_above_vegards_law_percent": 0.4, "mean_nearest_neighbour_distances_Å": {"Mg–Si": 2.74, "Mn–Si": 2.67}}, "ground_state": {"method": "r²SCAN", "program": "dft", "energy_above_hull_meV_per_atom": 29}, "notes_on_the_results": {"notes": ["Among measured and predicted phases the hull is of Mg2Si (Fm-3m), Mn5Si3 (P6_3/mcm) and Mg, and lies 16 meV per atom below the end members in this structure, from which the mixing energy is taken.", "The cell's spins were started in the antiferromagnetic order that was found for Mn2Si. No other start was tried, so a lower state may exist, and a real alloy's spins may be disordered. The mixing energy is taken from each end member's own lowest state, which for Mg2Si has no moments.", "The cell's net moment of 0.08 μB per atom doesn't count as a value, since it depends on how this one arrangement shares the atoms between the two directions of spin.", "The structure is the supercell's average, in Mg2Si's symmetry, and the atoms lie up to 0.12 Å from its sites. A learned potential took the relaxation's first steps, and DFT finished it."]}, "run_times": {"this_property": ["r²SCAN single point, 2 runs (3 atoms): 4 s (5×5×5 k-mesh, spin-polarised) and 4 s (9×9×9 k-mesh) on 4 vCPUs (Intel Xeon).", "r²SCAN relaxation (3 atoms, 7×7×7 k-mesh, 4 steps): 5 s on 4 vCPUs (Intel Xeon).", "r²SCAN single point with band energies, 4 runs (3 atoms, 7×7×7 k-mesh): from 2 s (bands at 8 k-points) to 6 s (bands at 17 k-points) on 4 vCPUs (Intel Xeon), summing to 16 s.", "The learned potential PET-OMat, first guess at the structure, which DFT may not use (3 atoms): 11 s on 4 vCPUs (AMD EPYC).", "r²SCAN single point, 24 runs: from 3 s (3 atoms, 9×9×9 k-mesh, light settings) to 11 s (12 atoms, 256 k-points, spin-polarised, light settings) on 4 vCPUs (Intel Xeon), summing to 2.2 min.", "r²SCAN single point (63 atoms, 80 k-points, spin-polarised): 4.7 min on 16 vCPUs (Intel Xeon).", "r²SCAN relaxation, 6 runs (spin-polarised): from 5 s (3 atoms, 7×7×7 k-mesh, 4 steps) to 11 s (3 atoms, 1,024 k-points, 6 steps) on 4 vCPUs (Intel Xeon), summing to 44 s.", "r²SCAN relaxation, 5 runs (spin-polarised): from 5 s (3 atoms, 17×17×17 k-mesh, 5 steps) to 3.2 min (63 atoms, 36 k-points, 4 steps) on 16 vCPUs, summing to 3.6 min.", "r²SCAN single point with band energies, 3 runs (3 atoms, 16×16×16 k-mesh, spin-polarised): from 11 s (bands at 25 k-points) to 14 s (bands at 145 k-points) on 4 vCPUs (Intel Xeon), summing to 38 s.", "r²SCAN single point with band energies, 4 runs (63 atoms, 80 k-points, spin-polarised): from 4.8 min (bands at 30 k-points) to 11 min (bands at 82 k-points) on 16 vCPUs, summing to 28 min.", "The learned potential PET-OMat, relaxations of the shaken end members, with the choice of their supercell (63 atoms): 28 s on 4 vCPUs (Intel Xeon).", "icet and the learned potential PET-OMat, search for a special quasirandom structure, and its relaxation to start DFT from (63 atoms): 19 s on 4 vCPUs (Intel Xeon).", "HSE06 single point with band energies, 2 runs (63 atoms, 4 k-points, spin-polarised): 6.1 min (bands at 3 k-points) and 17 min (bands at 14 k-points) on 32 vCPUs (Intel Xeon).", "HSE06 single point (63 atoms, 4 k-points, spin-polarised): 2.6 min on 32 vCPUs (Intel Xeon).", "Together these used 24 vCPU-hours.", "Its runs, timed or not, include those on its pure end members."]}}